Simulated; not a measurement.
{"formula": "B", "space_group": "R-3m", "property": "point defect", "of": {"defect": "B vacancy", "site": ["B", "18h", 0.1371, 0.8629, 0.1424]}, "method": {"name": "r²SCAN supercell at one k-point, searched from several starting structures in PBEsol, corrected for its size, and set against HSE06's band edges", "program": "VASP 6.6.1, with our DFT code for the band edges and the permittivity, and pydefect 0.10.1 for the correction", "known_error": "This sort of defect wasn't checked systematically, but donors' levels deeper than 0.1 eV were 0.4 eV from measured ones on average, and anion vacancies' 0.6 eV; formation energies were 0.5 eV off for Schottky and Frenkel pairs, nearly all in halides, and a like calculation of neutral oxygen vacancies was 0.8 eV off."}, "notes": ["The remaining notes are on the crystal's structure and ground state.", "The gap in r²SCAN is typically 20 to 30% too narrow, by our tests."], "caution": "Some of these results are doubtful; see the notes after them.", "values": {"host_band_gap_eV": 2.1, "stable_charges": [0, -1, -2], "transition_levels": [{"charges": "0/-1", "above_valence_band_eV": 0.62, "below_conduction_band_eV": 1.48}, {"charges": "-1/-2", "above_valence_band_eV": 1.6, "below_conduction_band_eV": 0.5}], "formation_energy_with_fermi_level_at_valence_band_top_eV": {"+1": 3.25, "0": 3.25, "-1": 3.87, "-2": 5.47, "-3": 7.67}, "formation_energy_with_fermi_level_in_mid_gap_eV": 2.82, "growth_for_these_energies": {"favours_the_defect": "most", "chemical_potentials_from_elements_at_0_K_eV": {"B": 0.0}}, "unpaired_electrons": {"0": 1, "-1": 0, "-2": 1}, "capture_of_a_carrier": {"charge_before": 0, "captures": "electron", "zero_phonon_line_eV": 1.48, "relaxation_energy_eV": 0.25, "mean_phonon_energy_meV": 65, "huang_rhys_factor": 3.8, "classical_barrier_to_nonradiative_capture_eV": 1.55, "emission_peak_if_radiative_eV": 1.24, "emission_width_at_300_K_eV": 0.32}}, "structure": {"cell": {"a": 4.899, "c": 12.514}, "sites": [["B", "18h", 0.1185, 0.8815, 0.3914], ["B", "18h", 0.1371, 0.8629, 0.1424]], "relaxed_in": "r²SCAN", "starting_structure": "a measured one from the Crystallography Open Database"}, "ground_state": {"method": "r²SCAN", "program": "our DFT code", "energy_above_hull_meV_per_atom": 0, "magnetic_order": "none"}, "notes_on_the_results": {"notes": ["Charges from +3 to −3 were calculated, in a supercell of 96 atoms whose images lie 9.8 Å apart. There, at one mean-value k-point, away from Γ, VASP relaxed 17 defect structures with PBEsol, and then, with r²SCAN, the best at each charge that the defect held. A relaxation stops, often at its first step in the second functional, once it is predicted to gain under 4 meV more in the first or 8 meV in the second, and that gain is counted. One that runs out of steps may have up to 50 meV left. The size correction (after Kumagai and Oba) uses a static permittivity of 7.4 to 10.1 by axis. Of two sites it is on the one that is lowest at a charge of +1, by 1.30 eV in PBEsol. Its other charges were started only there, and on another site its levels may differ.", "Aligned by the mean electrostatic potential, HSE06's valence-band top lies 0.36 eV below r²SCAN's, and its conduction-band bottom 0.14 eV above r²SCAN's, whose gap is 1.61 eV with the supercell's settings. Unless it is said below, a deep level stays put while those edges move, so its depth changes by that edge's shift.", "No positive state was found to be stable in the gap (though +1 misses by under 0.01 eV).", "At a charge of 0, with one unpaired electron and 48% of the atoms' spin on three B, its 7 nearest B (at first 1.77 to 2.01 Å away) move by under 0.05 Å on average. At a charge of −1, its 7 nearest B (at first 1.77 to 2.01 Å away) move by up to 0.1 Å outwards and 0.3 Å inwards. At a charge of −2, with one unpaired electron and 47% of the atoms' spin on three B, its 7 nearest B (at first 1.77 to 2.01 Å away) move by under 0.05 Å on average.", "At a charge of 0 the defect can capture an electron from the conduction-band bottom, which frees 1.48 eV. The atoms then move, by 1.0 amu^½ Å in mass-weighted distance, and give 0.25 eV to phonons, so the emission peaks at 1.24 eV. By the forces that set off that motion, the phonons' mean energy is 65 meV, and so the Huang–Rhys factor is 3.8. That makes the band 0.30 eV wide at half its height in the cold, and 0.32 eV at 300 K. The two states' parabolas cross 1.5 eV up, which is the classical barrier to capture without light. Any error in HSE06's gap passes into these energies. Stiff modes rule the phonons' mean energy, so the Huang–Rhys factor is a lower bound. In our tests in GaN, this method's emission peaks were 0.15 to 0.9 eV too low.", "The size correction reaches 2.5 eV, so the energy at a charge of −3 is less sure.", "The remaining notes are on the crystal's structure and ground state.", "Learned potentials relaxed some other structures of this formula and put them higher, and DFT didn't calculate them, so one may still be lower."]}, "run_times": {"this_property": ["Our DFT code, r²SCAN single point (12 atoms, 5×5×5 k-mesh): 3 s on 4 vCPUs (AMD EPYC).", "Our DFT code, HSE06 single point with band energies (12 atoms, 5×5×5 k-mesh, bands at 5 k-points): 15 s on 16 vCPUs (AMD EPYC).", "Our DFT code, r²SCAN single point with band energies (12 atoms, 6×6×6 k-mesh, bands at 4 k-points): 8 s on 4 vCPUs (Intel Xeon).", "Our DFT code, r²SCAN DFPT Γ-point phonons, permittivity and Born charges with their ground state (12 atoms, 6×6×6 k-mesh, 6×6×6 k-mesh for the density and further k-points of its own for the field's response): 7 s on 16 vCPUs (AMD EPYC).", "pydefect, finite-size charge corrections, 20 runs: 2 to 3 s each on 4 vCPUs (Intel Xeon), summing to 42 s.", "Its runs, timed or not, include those on the perfect crystal, and any on an element, but not those behind its hull of competing phases."]}}